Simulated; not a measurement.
{"formula": "Ba3CdTa2O9", "space_group": "P-3m1", "property": "point defect", "of": {"defect": "Ba on Cd's site"}, "method": {"name": "r²SCAN supercell at one k-point, searched from several starting structures in PBEsol, relaxed in VASP, given its energies by single points in our DFT code, corrected for its size, and set against HSE06's band edges", "program": "VASP 6.6.1 for the supercells' structures, with our DFT code for their energies, our DFT code for the band edges and the permittivity, and pydefect 0.10.1 for the correction", "known_error": "This sort of defect wasn't checked systematically, but donors' levels deeper than 0.1 eV were 0.4 eV from measured ones on average, and anion vacancies' 0.6 eV; formation energies were 0.5 eV off for Schottky and Frenkel pairs, nearly all in halides, and a like calculation of neutral oxygen vacancies was 0.8 eV off. All those tests but the oxygen vacancies' had VASP's energies for the supercells, and not our DFT code's. The cells weren't relaxed again in our DFT code, which would usually change the energies only slightly."}, "notes": ["Charges from +2 to −2 were calculated, in a supercell of 90 atoms whose images lie 10.2 Å apart. There, at one mean-value k-point, away from Γ, VASP relaxed 16 defect structures with PBEsol, and then, with r²SCAN, the best at each charge that the defect held. A relaxation stops, often at its first step in the second functional, once it is predicted to gain under 4 meV more in the first or 8 meV in the second, and that gain is counted. One that runs out of steps may have up to 50 meV left. The size correction (after Kumagai and Oba) uses a static permittivity of 32 to 52 by axis.", "The remaining notes are on the crystal's structure and ground state.", "In a wide-gap oxide of Ti, V, Nb, Ta, Mo or W, the gap in r²SCAN is typically 0 to 15% below the measured edge of absorption, by our tests.", "With spin–orbit coupling a gap in r²SCAN is usually too narrow, so it needn't be nearer the real one than the gap without."], "values": {"host_band_gap_eV": 5.09, "stable_charges": [2, 0], "transition_levels": [{"charges": "+2/0", "above_valence_band_eV": 1.27, "below_conduction_band_eV": 3.82}], "formation_energy_with_fermi_level_at_valence_band_top_eV": {"+2": null, "0": 1.51}, "formation_energy_with_fermi_level_in_mid_gap_eV": 1.51, "growth_for_these_energies": {"favours_the_defect": "most", "chemical_potentials_from_elements_at_0_K_eV": {"Ba": -2.55, "Cd": 0.0}, "in_equilibrium_with": ["solid Ba₄Ta₂O₉ from the Materials Project"]}, "opposite_growth": {"chemical_potentials_from_elements_at_0_K_eV": {"Ba": -4.42, "Cd": 0.0}, "in_equilibrium_with": ["solid CdO from the Materials Project", "solid BaTa₂O₆ (structure by analogy)"], "adds_to_formation_energy_eV": 1.88}}, "structure": {"cell": {"a": 5.885, "c": 7.273}, "sites": [["Ba", "1a", 0, 0, 0], ["Ba", "2d", "1/3", "2/3", 0.3369], ["Cd", "1b", 0, 0, 0.5], ["Ta", "2d", "1/3", "2/3", 0.832], ["O", "3e", 0.5, 0, 0], ["O", "6i", 0.1767, 0.8233, 0.6864]], "relaxed_in": "r²SCAN", "starting_structure": "a calculated one from the Materials Project"}, "ground_state": {"method": "r²SCAN", "program": "our DFT code", "energy_above_hull_meV_per_atom": 0, "magnetic_order": "none"}, "notes_on_the_results": {"notes": ["Aligned by the mean electrostatic potential, HSE06's valence-band top lies 0.74 eV below r²SCAN's, and its conduction-band bottom 0.28 eV above r²SCAN's, whose gap is 4.07 eV with the supercell's settings. These values leave out spin–orbit coupling, which narrows the ground state's gap by 0.14 eV. Unless it is said below, a deep level stays put while those edges move, so its depth changes by that edge's shift.", "The formation energies and levels are from single points in our DFT code with r²SCAN, at the same k-point, on the structures that VASP relaxed: the perfect cell's and the defect's at charges of +2, +1 and 0, and also as the trapped hole distorts it. The elements' energies are our DFT code's too, as the chemical potentials are. The structures, the spins, the orbitals that decide which states count and the relaxation that follows a capture are VASP's. So are r²SCAN's own gap and band edges above, and the energy by which the perfect crystal traps a carrier, which therefore compares only roughly with the energies here.", "The level (+2/0) takes more than one electron at once (negative U), and there the charge +1 lies 0.15 eV higher with its hole self-trapped (and its self-interaction taken out).", "At a charge of 0, it has 6 O at 2.40 to 2.49 Å, where Cd had 6 O at 2.25 Å. At a charge of +2, it has 6 O at 2.43 to 2.72 Å, where Cd had 6 O at 2.25 Å, and lies 0.5 Å off the site, and one O atom has moved 1.4 Å off its site, and two O have formed a bond of 1.49 Å.", "The following capture's numbers are only for information, and aren't settled, since one of its two states is never stable. At a charge of +1 the defect can capture an electron from the conduction-band bottom, which frees 3.97 eV. The atoms then move, and give 1.48 eV to phonons, so the emission peaks at 2.49 eV. Of that relaxation, 0.28 eV is the correction for the cell's size, mostly for the ions' polarisation beyond it. The motion and its forces are only those within the cell. By the forces that set off that motion, the phonons' mean energy is 57 meV, and so the Huang–Rhys factor is 26. That makes the band 0.68 eV wide at half its height in the cold, and 0.76 eV at 300 K. The two states' parabolas cross 1.0 eV up, which is the classical barrier to capture without light. Any error in HSE06's gap passes into these energies. This capture is at the level (+1/0), 1.13 eV above the valence-band top and 3.97 eV below the conduction-band bottom. That isn't among the levels above, since the state at a charge of +1 misses being stable by 0.15 eV where it comes nearest. In that state the hole traps itself. It is shared by two O, which close from 2.67 to 2.17 Å and hold 46% and 36% of its orbital.", "With the Fermi level at the valence-band top, the formation energy is 0.39 eV at a charge of +1. By these runs that charge is never stable.", "O₂ is taken as no richer than at 1000 K and 1 bar, and all else is at 0 K. With the Fermi level near enough to the valence-band top its energy is below zero, so it would form until it had pushed the Fermi level back.", "By this method, but for the move of the valence-band top to HSE06's, the last hole at a charge of +2 is bound hardly more deeply, if at all, than one that traps itself in the perfect crystal, which gains 0.72 eV with its self-interaction avoided. So it may belong or pass to the host, and that charge may not be stable. An electron that might trap itself beside it wasn't sought. This Ba has no valence electron left to give once the defect's charge is 0, so at +2 the further holes are on the host's atoms. Only the nearest neighbours are listed, so longer bonds may be left out. In such a compound of Ta, HSE06's gap may be too wide as well as too narrow, and the levels' depths err with it. The edges' error also passes into the formation energies of charged states, and of those with a shallow or localised carrier.", "With two or more holes, this defect may have a lower structure than the search found, since the atoms around it can then bond or move in more ways than were tried. So the values that this is likeliest to change aren't given, and the others are for the structures that were found."]}, "run_times": {"this_property": ["Our DFT code, r²SCAN single point (15 atoms, 4×4×4 k-mesh): 4 s on 4 vCPUs (AMD EPYC 9R45).", "Our DFT code, HSE06 single point with band energies (15 atoms, 36 k-points, bands at 3 k-points): 76 s on 16 vCPUs (Intel Xeon).", "Our DFT code, r²SCAN single point with band energies (15 atoms, 100 k-points, bands at 4 k-points): 16 s on 4 vCPUs (Intel Xeon).", "Our DFT code, r²SCAN DFPT Γ-point phonons, permittivity and Born charges with their ground state (15 atoms, 4×4×4 k-mesh, further k-points of its own for the field's response): 34 s on 16 vCPUs (AMD EPYC).", "pydefect, finite-size charge corrections, 22 runs: 1 to 6 s each on 4 vCPUs, summing to 52 s.", "Our DFT code, r²SCAN single point, 5 runs (90 atoms, 1 k-point): from 51 s to 2.4 min (spin-polarised, charged cell) on 4 vCPUs (Intel Xeon), summing to 6.8 min.", "Our DFT code, r²SCAN single point with band energies (15 atoms, 100 k-points, bands at 16 k-points): 23 s on 4 vCPUs (Intel Xeon).", "Its runs, timed or not, include those on the perfect crystal, and any on an element, but not those behind its hull of competing phases."]}}